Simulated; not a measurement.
{"formula": "AgCl", "space_group": "Fm-3m", "property": "the elastic constants, and the bulk, shear and Young's moduli, in a hybrid", "method": {"name": "small strains in a hybrid, starting from the crystal as relaxed in PBE0", "program": "dft", "run_in": "PBE0", "as_run": ["The DFT code strained the relaxed crystal in PBE0. Its stresses are corrected for a coarse k-mesh by runs of r²SCAN."], "in_general": "The crystal is strained slightly along each independent direction, in the hybrid that relaxed it and its own magnetic order. Each cell's atoms are relaxed on a coarse k-mesh, and r²SCAN's change of stress on a fine one corrects for that, except in a magnetic or correlated insulator, or where a strain nearly closes r²SCAN's gap. The moduli are Hill's means at 0 K. The DFT code relaxes the crystal and each strained cell's atoms, and gives the stresses. Our own scripts combine them and fit the constants."}, "notes": ["The DFT code strained the relaxed crystal in PBE0. Its stresses are corrected for a coarse k-mesh by runs of r²SCAN."], "structure": {"cell": {"a": 5.601}, "sites": [["Ag", "4a", 0, 0, 0], ["Cl", "4b", 0.5, 0.5, 0.5]], "relaxed_in": "PBE0", "starting_structure": "a measured one from the Crystallography Open Database"}, "values": {"bulk_modulus_in_GPa": 43, "shear_modulus_in_GPa": 8, "Young's_modulus_in_GPa": 24}, "notes_on_the_results": {"notes": ["Elastic constants in GPa (atoms relaxed under strains of about 1%): C₁₁ = 55.9, C₁₂ = 36.1, C₄₄ = 7.5.", "A polycrystal, by Hill's mean: bulk modulus 42.7 GPa, shear modulus 8.4 GPa, Young's modulus 23.5 GPa, Poisson's ratio 0.41.", "Held at the hybrid's lattice and not its own, and with its atoms relaxed, r²SCAN gives a bulk modulus of 43.2 GPa and a shear modulus of 7.8 GPa."]}, "run_times": {"this_calculation": ["r²SCAN relaxation in a fixed cell for the elastic constants, 3 runs (2 atoms, 432 k-points, 1 step): 3 to 6 s each on 4 vCPUs (AMD EPYC), summing to 15 s.", "PBE0 relaxation in a fixed cell for the elastic constants, 2 runs (2 atoms, 5×5×5 k-mesh, 1 step): 4 to 12 s each on 16 vCPUs (AMD EPYC).", "r²SCAN single point for the elastic constants, 4 runs (2 atoms): from 2 s (5×5×5 k-mesh) to 4 s (432 k-points) on 4 vCPUs (AMD EPYC), summing to 12 s.", "Together these used 6.1 vCPU-minutes."]}}